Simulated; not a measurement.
{"formula": "La3BiO6", "space_group": "R-3", "property": "refractive index and optical absorption", "method": {"name": "r²SCAN by independent particles, moved to HSE06's gap, without excitons, local fields, phonons or spin–orbit coupling", "program": "dft", "known_error": "In our tests on 54 crystals with direct gaps over 1.2 eV, it missed the refractive index measured below the gap by 3% on average, while Abbe numbers were about a quarter too high, and absorption near the edge was often only half the measured."}, "notes": ["If p, d or f levels of Bi form a band edge, spin–orbit coupling mixes them, which can brighten a weak or forbidden transition, though not one that parity forbids, and can shrink the spread between polarisations. r²SCAN misplaces the f levels of La, so the transitions from or to them are unreliable.", "The onsets share the error of HSE06's gap. In our tests on 56 compounds of Tl, Pb or Bi, HSE06 without spin–orbit coupling missed the measured gap by 0.5 eV on average, and was usually too wide.", "Coordinates of k are in the reciprocal axes of the conventional cell.", "The remaining notes are on the crystal's structure and ground state.", "With spin–orbit coupling a gap in r²SCAN is usually too narrow, so it needn't be nearer the real one than the gap without."], "caution": "Some of these results are doubtful; see the notes after them.", "structure": {"cell": {"a": 10.253, "c": 11.95}, "sites": [["La", "18f", 0.0389, 0.2656, 0.2087], ["Bi", "3a", 0, 0, 0], ["Bi", "3b", 0, 0, 0.5], ["O", "18f", 0.028, 0.1879, 0.8713], ["O", "18f", 0.0287, 0.2192, 0.4045]], "relaxed_in": "r²SCAN", "starting_structure": "a calculated one from the Alexandria database"}, "values": {"refractive_index_at_long_wavelengths": 2.09, "electronic_permittivity": 4.36, "refractive_index_at_589_nm": 2.15, "refractive_index_at_589_nm_by_polarisation": {"across c": 2.16, "along c": 2.13}, "birefringence_at_long_wavelengths": 0.024, "birefringence_at_589_nm": 0.029, "abbe_number": 25, "onset_of_direct_absorption_at_1_per_μm_eV": 4.03, "onset_above_band_gap_eV": 0.16, "onset_of_direct_absorption_at_10_per_μm_eV": 4.45, "direct_absorption_at_589_nm_per_μm": 0, "efficiency_of_an_ideal_solar_cell_0.5_μm_thick_by_direct_absorption_percent": 0.0}, "ground_state": {"method": "r²SCAN", "program": "dft", "energy_above_hull_meV_per_atom": 56, "magnetic_order": "none"}, "notes_on_the_results": {"notes": ["Every transition is moved up by 0.75 eV, which makes the least direct gap 3.97 eV, as in HSE06. The band gap in HSE06 is 3.87 eV, and without phonons nothing is absorbed between the two.", "The transition across r²SCAN's least direct gap, at a point near k = (0, 0, 0.7), is forbidden or nearly so: its Kane energy 2|p|²/m is under 0.01 eV. The first transition at that point whose mean Kane energy is 1 eV or more lies 1.96 eV higher.", "Some polarisation reaches 1 per μm at 4.02 eV, and at 4.34 eV all of them do, a spread of 0.32 eV. By axis, it is first reached at 4.02 eV across c and 4.34 eV along c. In between, the strongest absorption falls back to 0.32 per μm, at 4.26 eV.", "Up to 11 eV, the mean ε₂, smoothed, has peaks of 1.8 at 4.6 eV and 8.1 at 6.8 eV.", "Spin–orbit coupling, which is left out, narrows the least direct gap by 0.42 eV, and may move the onsets by as much.", "The remaining notes are on the crystal's structure and ground state.", "Without spin–orbit coupling, a wide gap in r²SCAN of an oxide of Bi is typically within about 10% of the measured edge of absorption."]}, "run_times": {"this_property": ["HSE06 single point with band energies (20 atoms, 3×3×3 k-mesh, bands at 2 k-points): 28 s on 16 vCPUs (AMD EPYC).", "r²SCAN single point with independent-particle optics, 2 runs (20 atoms, 54 k-points): 25 s (1 k-point for the optics, 107 empty bands) and 16 min (144 empty bands) on 4 vCPUs (AMD EPYC).", "Together these used 71 vCPU-minutes."]}}